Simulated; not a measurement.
{"formula": "LaAcBiN", "space_group": "P4/nmm", "property": "electric field gradients and quadrupole couplings", "method": {"name": "r²SCAN+rVV10", "program": "dft", "known_error": "In our tests on 74 crystals, 83 quadrupole couplings of various elements lay typically 10% from the measured ones, and within 25% four times in five, though small ones can be far off."}, "notes": ["The gradients are for atoms at rest. Vzz is the tensor's principal value of largest size. A coupling is the size of eQVzz/h, for the isotope's tabulated quadrupole moment Q (Stone, IAEA, INDC(NDS)-0833, 2021, and for Bi arXiv:2503.19488). The gradients are calculated with harder PAW data than usual, which can change the gradients at elements other than Bi by about a tenth.", "Spin–orbit coupling is left out, which can move the gradients at and beside Bi. In our tests it moved some heavy elements' by next to nothing, and Bi's in Bi₂Se₃ by over half.", "The remaining notes are on the crystal's structure and ground state.", "Without spin–orbit coupling, the gap in r²SCAN+rVV10 of a compound of Pb, Bi or Po can be far wider than the real one, as it is in PbTe and Bi₂Te₃.", "With spin–orbit coupling a gap in r²SCAN+rVV10 is usually too narrow, so it needn't be nearer the real one than the gap without."], "structure": {"origin_choice": 2, "cell": {"a": 4.87, "c": 9.785}, "sites": [["La", "2a", 0.75, 0.25, 0], ["Ac", "2c", 0.25, 0.25, 0.3271], ["Bi", "2c", 0.25, 0.25, 0.7036], ["N", "2c", 0.25, 0.25, 0.0813]], "relaxed_in": "r²SCAN+rVV10", "starting_structure": "a calculated one from the Alexandria database"}, "values": {"sites": {"La": {"Vzz_1e21_V_per_m2": 16.0, "asymmetry": 0.0, "isotope": "139La", "quadrupole_coupling_size_MHz": 79.5, "highest_NQR_line_MHz": 17.0}, "Ac": {"Vzz_1e21_V_per_m2": -23.6, "asymmetry": 0.0}, "Bi": {"Vzz_1e21_V_per_m2": 6.53, "asymmetry": 0.0, "Vzz_axis": "along c (along its bonds to Ac and N)", "isotope": "209Bi", "quadrupole_coupling_size_MHz": 66.6, "highest_NQR_line_MHz": 11.1}, "N": {"Vzz_1e21_V_per_m2": -1.19, "asymmetry": 0.0, "isotope": "14N", "quadrupole_coupling_size_MHz": 0.587, "highest_NQR_line_MHz": 0.44}}}, "ground_state": {"method": "r²SCAN+rVV10", "program": "dft", "energy_above_hull_meV_per_atom": 0, "magnetic_order": "none"}, "notes_on_the_results": {"notes": ["By Löwdin's projections, Bi's p orbital along the axis of Vzz holds 1.27 electrons, and the two across it 1.26 each on average. These counts move charge from anions to cations, so they compare only between sites with like neighbours, and to about 0.03 electron. In our tests an imbalance of under 0.2 electron followed the gradient poorly.", "The remaining notes are on the crystal's structure and ground state.", "Spin–orbit coupling takes the ground state's density of states at the Fermi level from 0.00 to 0.05 per eV per atom."]}, "run_times": {"this_property": ["r²SCAN+rVV10 single point with electric field gradients (8 atoms, 384 k-points, 800 eV cutoff): 61 s on 4 vCPUs (Intel Xeon).", "r²SCAN+rVV10 single point (8 atoms, 384 k-points): 48 s on 4 vCPUs (Intel Xeon).", "Together these used 7.3 vCPU-minutes."]}}